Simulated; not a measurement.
{"material": "P6₃/m Ti₃Se₄(10-10) on Pm-3m YZn(110)", "family": "joints between two conductors", "design": {"substrate": "YZn", "film": "Ti3Se4", "fit": 1}, "method": "One abrupt interface between two stoichiometric slabs in vacuum, at 0 K, with the film strained to the substrate. Indices are on the axes of each space group's standard setting. Each crystal was relaxed beforehand in r²SCAN+rVV10 in VASP. The learned potential PET-MAD ranked its faces and endings, and with D3 chose the arrangement, and but for magnetic metals and some other magnets set the film's thinning and inner displacements and each slab's far face, which DFT holds as they are. r²SCAN+rVV10 in our DFT code (PAW, 480 eV, dipole correction) relaxed up to 6 Å on each side of the interface, and the same atoms of each slab alone, for up to three pairs of endings. The values are those of the pair with the highest work of separation less the cost of its two cuts, which is the potential's less what the bare slabs gain in DFT.", "check_against_measurements": {"summary": "The works were compared with published values for 30 pairs. The 6 pairs of solid elements, whose values rest on estimated surface energies, were 0.27 J/m² off (root mean square), but the 24 of a metal on a carbide, nitride or boride, mostly measured as liquid drops and then raised by 28% (the median by which the solid metals' calculated surface energies exceed their liquids' measured surface tensions), were 1.3 J/m² too high on average, and their differences hardly beat predicting none (1.15 against 1.26 J/m²). The work functions of 41 faces, nearly all of elements, were 0.31 eV off, and 0.11 eV too low on average. Works between other compounds, and the distance, are unchecked. About a fifth of the library was added after this comparison: most of its magnets, ordered alloys and semimetals, every crystal of over 24 atoms, and those with Pr, Nd or a noble gas.", "properties": {"work of separation": {"bar": "missed, with an error in a change of 1.18 J/m², against a bar of 0.45 and 1.44 for predicting no change", "least_change_taken_as_resolved": "1.45 J/m²"}, "contact potential": {"bar": "missed, with an error in a change of 0.41 eV, against a bar of 0.30 and 0.82 for predicting no change", "least_change_taken_as_resolved": "0.45 eV"}}}, "warnings": ["Nothing tests how far the two crystals would react in time, or whether this interface could be grown. Other faces, endings or oxygen contents can give very different values."], "substrate": {"formula": "YZn", "space_group": "Pm-3m", "lattice_lengths_A": [3.553, 3.553, 3.553], "face": "(110)", "cells_in_the_ending": 1, "outer_planes_before_relaxing": "YZn, YZn at 2.5 Å", "on_the_relaxed_bare_face": "each element's outermost atom lies at a depth of 0.0 Å for Y and 0.1 Å for Zn", "bare_work_function_eV": 3.75}, "film": {"formula": "Ti3Se4", "space_group": "P6_3/m", "lattice_lengths_A": [9.857, 9.857, 3.568], "face": "(10-10)", "cells_in_the_ending": 1, "outer_planes_before_relaxing": "Se₂, TiSe at 0.4 Å, Ti₂ at 1.7 Å, TiSe₂ at 3.0 Å", "on_the_relaxed_bare_face": "each element's outermost atom lies at a depth of 0.0 Å for Se and 0.7 Å for Ti", "note": "The lattice lengths are the unstrained crystal's, and the bare levels the strained film's.", "bare_work_function_eV": 4.7}, "fit": "1 cell of Ti₃Se₄(10-10) on 2 of YZn(110), with [0001] along [001], in 35.7 Å² and 48 atoms; the film is strained by +1.9% and −0.4% in the plane and −0.6% along its normal", "values": {"work_of_separation_J_per_m2": 1.97, "shortest_distance_across_A": 2.83, "contact_potential_eV": 0.95}, "standard_errors": {}, "definitions": {"work_of_separation_J_per_m2": "The energy to part the interface into two relaxed slabs, with the film still strained.", "shortest_distance_across_A": "The shortest distance between an atom of the substrate and one of the film.", "contact_potential_eV": "The film's work function less the substrate's, on the bare faces that join."}, "search": ["the learned potential PET-MAD, with D3's dispersion, relaxed 30 placings of 3 pairs of endings, and has a work of separation of 2.17 J/m² for this one", "YZn ends, before relaxing and in one cell of its face, in YZn, YZn at 2.5 Å", "Ti₃Se₄ ends, before relaxing and in one cell of its face, in Se₂, TiSe at 0.4 Å, Ti₂ at 1.7 Å, TiSe₂ at 3.0 Å"], "other_endings": ["in the same DFT with Ti₃Se₄ ending in Ti, Se at 0.7 Å, Se at 1.5 Å, Ti at 2.2 Å, which ranks 0.08 J/m² behind: contact potential −0.11 eV and work of separation 1.88 J/m², with a bare work function of 3.64 eV for Ti₃Se₄ and Ti–Zn nearest across (its joined cell's furthest atom, of Zn, moved 0.61 Å)", "in the same DFT with Ti₃Se₄ ending in Se, Ti at 1.5 Å, Se₂ at 3.1 Å, which ranks 0.25 J/m² behind: contact potential +1.27 eV and work of separation 1.74 J/m², with a bare work function of 5.02 eV for Ti₃Se₄ and Ti–Zn nearest across (its joined cell's furthest atom, of Zn, moved 3.03 Å; less sure, for a rearranged joined cell and the start of a reaction or of mixing)"], "bonding": "shortest distance across 2.83 Å (Se–Y, the film's atom first); contacts within 1.17 times their covalent radii and 0.7 Å of both atoms' shortest: Se–Y 16.8 per nm² at 2.83–3.01 Å, Ti–Zn 5.6 per nm² at 3.21–3.22 Å, Ti–Y 5.6 per nm² at 3.50–3.52 Å", "structure": {"cell_A": [[3.553, 0.0, 0.0], [0.0, 10.049, 0.0], [0.0, 0.0, 40.32]], "symbols": "Y Zn Y Zn Y Zn Y Zn Y Zn Y Zn Y Zn Y Zn Y Zn Y Zn Ti Se Se Ti Se Se Se Ti Ti Ti Ti Se Se Se Ti Se Se Ti Se Se Se Ti Ti Ti Ti Se Se Se", "substrate_atoms": 20, "positions_from_the_learned_potential_A": [[3.55, 10.04, 6.66], [1.77, 2.51, 6.71], [0.0, 2.51, 9.15], [1.78, 10.05, 9.1], [0.0, 0.0, 11.64], [1.78, 2.51, 11.64], [3.55, 2.5, 14.0], [1.78, 0.01, 14.35], [3.55, 0.12, 16.91], [1.77, 2.5, 16.23], [3.55, 5.02, 6.66], [1.77, 7.53, 6.71], [0.0, 7.53, 9.15], [1.78, 5.02, 9.1], [0.0, 5.02, 11.64], [1.78, 7.54, 11.64], [3.55, 7.57, 14.16], [1.77, 5.04, 14.18], [0.0, 4.95, 16.68], [1.77, 7.57, 16.51], [0.0, 5.06, 33.66], [0.01, 7.41, 33.4], [1.78, 3.78, 32.54], [1.79, 6.34, 31.85], [1.79, 8.56, 30.39], [0.01, 5.55, 30.07], [0.01, 1.81, 29.95], [1.79, 3.63, 29.87], [0.01, 9.43, 28.8], [1.79, 6.76, 28.59], [0.01, 2.51, 27.49], [1.79, 4.32, 27.43], [1.79, 0.57, 27.3], [0.01, 7.61, 26.99], [0.01, 9.84, 25.57], [0.01, 2.26, 24.86], [1.78, 8.87, 24.04], [1.79, 1.28, 23.32], [1.78, 3.52, 21.91], [0.01, 0.5, 21.61], [0.01, 6.75, 21.62], [1.78, 8.58, 21.44], [0.0, 4.4, 20.34], [1.78, 1.69, 20.14], [0.0, 7.45, 19.22], [1.78, 9.28, 18.98], [1.78, 5.63, 18.79], [0.01, 2.61, 18.52]], "relaxed_positions_A": [[3.55, 10.04, 6.66], [1.77, 2.51, 6.71], [0.0, 2.51, 9.15], [1.78, 10.05, 9.1], [0.0, 0.0, 11.64], [1.78, 2.51, 11.64], [3.55, 2.52, 13.99], [1.78, 0.01, 14.34], [3.55, 0.07, 16.9], [1.78, 2.49, 16.27], [3.55, 5.02, 6.66], [1.77, 7.53, 6.71], [0.0, 7.53, 9.15], [1.78, 5.02, 9.1], [0.0, 5.02, 11.64], [1.78, 7.54, 11.64], [3.55, 7.56, 14.15], [1.78, 5.06, 14.15], [0.0, 4.98, 16.67], [1.78, 7.57, 16.49], [-0.0, 5.02, 33.69], [0.01, 7.37, 33.43], [1.77, 3.74, 32.57], [1.78, 6.29, 31.87], [1.78, 8.52, 30.41], [0.0, 5.51, 30.1], [0.0, 1.77, 29.98], [1.78, 3.59, 29.89], [0.01, 9.39, 28.83], [1.78, 6.71, 28.61], [0.0, 2.46, 27.51], [1.78, 4.28, 27.45], [1.78, 0.53, 27.32], [0.0, 7.56, 27.02], [0.0, 9.8, 25.6], [0.0, 2.22, 24.88], [1.78, 8.82, 24.06], [1.78, 1.24, 23.35], [1.78, 3.49, 21.94], [0.0, 0.48, 21.62], [0.0, 6.74, 21.59], [1.78, 8.59, 21.43], [0.0, 4.37, 20.36], [1.78, 1.67, 20.15], [0.0, 7.43, 19.17], [1.78, 9.29, 18.97], [1.78, 5.58, 18.79], [0.0, 2.61, 18.51]], "largest_force_eV_per_A": 0.079}, "run_times": ["structure search with the learned potential PET-MAD and D3 (48 atoms): 150 s on 16 vCPUs (AMD EPYC).", "r²SCAN+rVV10 relaxation of a slab in our DFT code, 7 runs (20 to 48 atoms): 17 to 104 s each on 16 vCPUs (AMD EPYC, Intel Xeon).", "r²SCAN+rVV10 single point of a slab in our DFT code, 7 runs (20 to 48 atoms): 15 to 101 s each on 16 vCPUs (AMD EPYC, Intel Xeon)."]}